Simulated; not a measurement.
{"formula": "CaLaCr2O6", "space_group": "Pmn2_1", "property": "Bader charges", "method": {"name": "r²SCAN+U (U = 1 eV on Cr), with Bader's analysis of the density", "program": "our DFT code", "known_error": "In our tests on over 100 crystals, our DFT code's and VASP's mean charges of an element differed by 0.01 e in the median, and by about 0.3 e at most, in perchlorates, where our DFT code's match a calculation with all the electrons."}, "notes": ["Sites are numbered by element in the order of the structure's list, and are given only where an element's atoms differ by 0.05 e or more.", "A range is over the atoms of one site, which the magnetic order or its distortion makes unlike.", "A Bader charge is not an oxidation state: in a salt it's usually smaller, and in an alloy it also counts how the atoms share the space.", "Our own script averages the atoms' charges, and gives any maximum of the density on a bond between two like atoms of a non-metal or metalloid to those atoms.", "The remaining notes are on the crystal's structure and ground state.", "In our tests on oxides, the gap in r²SCAN with a U missed measured ones by 0.5 eV on average, and was about as often too wide as too narrow.", "r²SCAN+U can choose the wrong magnetic order, or give one to a crystal that really has none."], "caution": "The crystal's structure or ground state is in some doubt; see the notes after the results.", "values": {"mean_charges_e": {"Ca": 1.61, "La": 2.15, "Cr": 1.97, "O": -1.28}, "charges_of_unlike_sites_e": {"Cr": {"from": 1.91, "to": 2.04}, "O1": -1.31, "O2": -1.3, "O3": -1.27, "O4": -1.28}, "mean_basin_volumes_Å3": {"Ca": 11.4, "La": 16.7, "Cr": 7.0, "O": 11.6}}, "structure": {"cell": {"a": 7.723, "b": 5.372, "c": 5.375}, "sites": [["Ca", "2a", 0, 0.2157, 0], ["La", "2a", 0, 0.7287, 0.4919], ["Cr", "4b", 0.2496, 0.2512, 0.4942], ["O", "2a", 0, 0.2602, 0.5642], ["O", "2a", 0, 0.764, 0.9352], ["O", "4b", 0.2132, 0.4653, 0.2083], ["O", "4b", 0.2189, 0.9705, 0.2732]], "relaxed_in": "r²SCAN+U (U = 1 eV on Cr)", "starting_structure": "a calculated one from the Materials Project"}, "ground_state": {"method": "r²SCAN+U", "program": "our DFT code", "energy_above_hull_meV_per_atom": 23, "magnetic_order": "antiferromagnetic"}, "notes_on_the_results": {"notes": ["The remaining notes are on the crystal's structure and ground state.", "In its magnetic order, a distortion strains the crystal by up to 0.7% and shifts atoms by up to 0.03 Å, which is averaged out in the structure that is given."]}, "run_times": {"this_property": ["Our DFT code, r²SCAN+U single point with Bader charges (40 atoms, 240 k-points, spin-polarised): 4.5 min on 16 vCPUs (AMD EPYC)."]}}